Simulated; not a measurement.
{"formula": "AgGaTe2", "space_group": "I-42d", "property": "sound and Debye temperature", "units": {"longitudinal speed of sound": "km/s", "transverse speed of sound": "km/s", "Debye temperature": "K"}, "notes": ["The starting structure is a measured one from the Crystallography Open Database, with 8 atoms in the primitive cell.", "A method without structure_from relaxed the crystal itself. Its time sums all of its runs on this crystal, with any search of magnetic orders. A method with structure_from starts from that ground state, whose runs its time leaves out, and so does one with relaxed_again_from, which then relaxes the crystal by its own method. Runs on elements and free atoms, which many crystals share, are mostly left out too. Machines differ, so like runs' times can differ severalfold. K-points are counted before symmetry."], "calculated": {"the local density approximation": [{"method": "LDA, from the elastic constants", "program": "our DFT code", "structure_from": "LDA", "calculation": "Christoffel's equation for sound", "values": {"longitudinal speed of sound": 3.61, "transverse speed of sound": 1.79, "Debye temperature": 193}, "vCPU_hours": 1.3, "longest_run": "Our DFT code, LDA relaxation in a fixed cell for the elastic constants (8 atoms, 11×11×11 k-mesh, 4 steps): 98 s on 16 vCPUs (AMD EPYC)"}], "GGAs": [{"method": "AM05, from the elastic constants", "program": "VASP 6.6.1", "structure_from": "AM05", "calculation": "Christoffel's equation for sound", "values": {"longitudinal speed of sound": 3.46, "transverse speed of sound": 1.77, "Debye temperature": 188}}, {"method": "BLYP, from the elastic constants", "program": "our DFT code", "structure_from": "BLYP", "calculation": "Christoffel's equation for sound", "values": {"longitudinal speed of sound": 3.17, "transverse speed of sound": 1.72, "Debye temperature": 175}, "vCPU_hours": 1.7, "longest_run": "Our DFT code, BLYP relaxation in a fixed cell for the elastic constants (8 atoms, 11×11×11 k-mesh, 5 steps): 1.9 min on 16 vCPUs (AMD EPYC)"}, {"method": "PBE, from the elastic constants", "program": "our DFT code", "structure_from": "PBE", "calculation": "Christoffel's equation for sound", "values": {"longitudinal speed of sound": 3.33, "transverse speed of sound": 1.72, "Debye temperature": 179}, "vCPU_hours": 2.9, "longest_run": "Our DFT code, PBE relaxation in a fixed cell for the elastic constants (8 atoms, 11×11×11 k-mesh, 5 steps): 4.6 min on 16 vCPUs (AMD EPYC)"}, {"method": "PBEsol, from the elastic constants", "program": "our DFT code", "structure_from": "PBEsol", "calculation": "Christoffel's equation for sound", "values": {"longitudinal speed of sound": 3.49, "transverse speed of sound": 1.74, "Debye temperature": 186}, "vCPU_hours": 1.3, "longest_run": "Our DFT code, PBEsol relaxation in a fixed cell for the elastic constants (8 atoms, 11×11×11 k-mesh, 6 steps): 1.7 min on 16 vCPUs (AMD EPYC)"}, {"method": "revPBE, from the elastic constants", "program": "our DFT code", "structure_from": "revPBE", "calculation": "Christoffel's equation for sound", "values": {"longitudinal speed of sound": 3.23, "transverse speed of sound": 1.71, "Debye temperature": 176}, "vCPU_hours": 2.5, "longest_run": "Our DFT code, revPBE relaxation in a fixed cell for the elastic constants (8 atoms, 11×11×11 k-mesh, 5 steps): 3.8 min on 16 vCPUs (Intel Xeon)"}, {"method": "RPBE, from the elastic constants", "program": "our DFT code", "structure_from": "RPBE", "calculation": "Christoffel's equation for sound", "values": {"longitudinal speed of sound": 3.19, "transverse speed of sound": 1.7, "Debye temperature": 175}, "vCPU_hours": 1.6, "longest_run": "Our DFT code, RPBE relaxation in a fixed cell for the elastic constants (8 atoms, 11×11×11 k-mesh, 5 steps): 2.2 min on 16 vCPUs (AMD EPYC)"}], "GGAs with dispersion forces": [{"method": "BEEF-vdW, from the elastic constants", "program": "VASP 6.6.1", "structure_from": "BEEF-vdW", "calculation": "Christoffel's equation for sound", "values": {"longitudinal speed of sound": 3.17, "transverse speed of sound": 1.63, "Debye temperature": 169}}, {"method": "optB86b-vdW, from the elastic constants", "program": "VASP 6.6.1", "structure_from": "optB86b-vdW", "calculation": "Christoffel's equation for sound", "values": {"longitudinal speed of sound": 3.36, "transverse speed of sound": 1.65, "Debye temperature": 174}}, {"method": "optB88-vdW, from the elastic constants", "program": "VASP 6.6.1", "structure_from": "optB88-vdW", "calculation": "Christoffel's equation for sound", "values": {"longitudinal speed of sound": 3.31, "transverse speed of sound": 1.63, "Debye temperature": 171}}, {"method": "PBE+D3, from the elastic constants", "program": "our DFT code", "structure_from": "PBE+D3", "calculation": "Christoffel's equation for sound", "values": {"longitudinal speed of sound": 3.4, "transverse speed of sound": 1.65, "Debye temperature": 176}, "vCPU_hours": 3.7, "longest_run": "Our DFT code, PBE+D3 relaxation in a fixed cell for the elastic constants (8 atoms, 11×11×11 k-mesh, 6 steps): 4.3 min on 16 vCPUs (AMD EPYC)"}, {"method": "rev-vdW-DF2, from the elastic constants", "program": "VASP 6.6.1", "structure_from": "rev-vdW-DF2", "calculation": "Christoffel's equation for sound", "values": {"longitudinal speed of sound": 3.35, "transverse speed of sound": 1.66, "Debye temperature": 175}}, {"method": "revPBE+D3, from the elastic constants", "program": "our DFT code", "structure_from": "revPBE+D3", "calculation": "Christoffel's equation for sound", "values": {"longitudinal speed of sound": 3.35, "transverse speed of sound": 1.55, "Debye temperature": 166}, "vCPU_hours": 2.5, "longest_run": "Our DFT code, revPBE+D3 relaxation in a fixed cell for the elastic constants (8 atoms, 11×11×11 k-mesh, 8 steps): 3.5 min on 16 vCPUs (AMD EPYC)"}, {"method": "rVV10, from the elastic constants", "program": "VASP 6.6.1", "structure_from": "rVV10", "calculation": "Christoffel's equation for sound", "values": {"longitudinal speed of sound": 3.31, "transverse speed of sound": 1.63, "Debye temperature": 170}}, {"method": "vdW-DF-cx, from the elastic constants", "program": "VASP 6.6.1", "structure_from": "vdW-DF-cx", "calculation": "Christoffel's equation for sound", "values": {"longitudinal speed of sound": 3.4, "transverse speed of sound": 1.64, "Debye temperature": 175}}, {"method": "vdW-DF2, from the elastic constants", "program": "VASP 6.6.1", "structure_from": "vdW-DF2", "calculation": "Christoffel's equation for sound", "values": {"longitudinal speed of sound": 3.07, "transverse speed of sound": 1.58, "Debye temperature": 160}}, {"method": "vdW-DF3-opt2, from the elastic constants", "program": "VASP 6.6.1", "structure_from": "vdW-DF3-opt2", "calculation": "Christoffel's equation for sound", "values": {"longitudinal speed of sound": 3.37, "transverse speed of sound": 1.65, "Debye temperature": 175}}], "meta-GGAs": [{"method": "LAK, from the elastic constants", "program": "VASP 6.6.1", "structure_from": "LAK", "calculation": "Christoffel's equation for sound", "values": {"longitudinal speed of sound": 3.47, "transverse speed of sound": 1.83, "Debye temperature": 189}}, {"method": "MS2, from the elastic constants", "program": "VASP 6.6.1", "structure_from": "MS2", "calculation": "Christoffel's equation for sound", "values": {"longitudinal speed of sound": 3.47, "transverse speed of sound": 1.73, "Debye temperature": 185}}, {"method": "OFR2, from the elastic constants", "program": "VASP 6.6.1", "structure_from": "OFR2", "calculation": "Christoffel's equation for sound", "values": {"longitudinal speed of sound": 3.5, "transverse speed of sound": 1.72, "Debye temperature": 183}}, {"method": "revTPSS, from the elastic constants", "program": "VASP 6.6.1", "structure_from": "revTPSS", "calculation": "Christoffel's equation for sound", "values": {"longitudinal speed of sound": 3.35, "transverse speed of sound": 1.65, "Debye temperature": 175}}, {"method": "r²SCAN+D3, from the elastic constants", "program": "our DFT code", "structure_from": "r²SCAN+D3", "calculation": "Christoffel's equation for sound", "values": {"longitudinal speed of sound": 3.49, "transverse speed of sound": 1.73, "Debye temperature": 184}, "vCPU_hours": 1.2, "longest_run": "Our DFT code, r²SCAN+D3 relaxation in a fixed cell for the elastic constants (8 atoms, 245 k-points, 6 steps): 1.8 min on 16 vCPUs (Intel Xeon)"}, {"method": "r²SCAN+D4, from the elastic constants", "program": "our DFT code", "structure_from": "r²SCAN+D4", "calculation": "Christoffel's equation for sound", "values": {"longitudinal speed of sound": 3.48, "transverse speed of sound": 1.73, "Debye temperature": 184}, "vCPU_hours": 0.89, "longest_run": "Our DFT code, r²SCAN+D4 relaxation in a fixed cell for the elastic constants (8 atoms, 245 k-points, 6 steps): 56 s on 16 vCPUs (AMD EPYC)"}, {"method": "r²SCAN+rVV10, from the elastic constants", "program": "our DFT code", "structure_from": "r²SCAN+rVV10", "calculation": "Christoffel's equation for sound", "values": {"longitudinal speed of sound": 3.49, "transverse speed of sound": 1.71, "Debye temperature": 182}, "vCPU_hours": 1.5, "longest_run": "Our DFT code, r²SCAN+rVV10 relaxation in a fixed cell for the elastic constants (8 atoms, 245 k-points, 6 steps): 2.3 min on 16 vCPUs (Intel Xeon)"}, {"method": "r²SCAN, from the elastic constants", "program": "our DFT code", "structure_from": "r²SCAN", "calculation": "Christoffel's equation for sound", "values": {"longitudinal speed of sound": 3.46, "transverse speed of sound": 1.75, "Debye temperature": 185}, "vCPU_hours": 0.72, "longest_run": "Our DFT code, r²SCAN relaxation in a fixed cell for the elastic constants (8 atoms, 200 k-points, 5 steps): 46 s on 16 vCPUs (AMD EPYC)"}, {"method": "SCAN, from the elastic constants", "program": "VASP 6.6.1", "structure_from": "SCAN", "calculation": "Christoffel's equation for sound", "values": {"longitudinal speed of sound": 3.4, "transverse speed of sound": 1.72, "Debye temperature": 182}}], "hybrid functionals": [{"method": "B3LYP, from the polycrystal's moduli", "program": "our DFT code", "structure_from": "B3LYP", "calculation": "small strains in a hybrid", "notes": ["Our DFT code strained the relaxed crystal in B3LYP. Its stresses are corrected for a coarse k-mesh by runs of r²SCAN."], "values": {"Debye temperature": 187}, "vCPU_hours": 4.1, "longest_run": "Our DFT code, B3LYP relaxation in a fixed cell for the elastic constants (8 atoms, 32 k-points, 2 steps): 3.2 min on 16 vCPUs (Intel Xeon)"}, {"method": "HSE06+D3, from the polycrystal's moduli", "program": "our DFT code", "structure_from": "HSE06+D3", "calculation": "small strains in HSE06", "notes": ["Our DFT code strained the relaxed crystal in HSE06+D3. Its stresses are corrected for a coarse k-mesh by runs of r²SCAN+rVV10."], "values": {"Debye temperature": 186}, "vCPU_hours": 4.3, "longest_run": "Our DFT code, HSE06+D3 relaxation in a fixed cell for the elastic constants (8 atoms, 32 k-points, 4 steps): 3.7 min on 16 vCPUs (AMD EPYC)"}, {"method": "HSE06, from the polycrystal's moduli", "program": "our DFT code", "structure_from": "HSE06", "calculation": "small strains in HSE06", "notes": ["Our DFT code strained the relaxed crystal in HSE06. Its stresses are corrected for a coarse k-mesh by runs of r²SCAN."], "values": {"Debye temperature": 189}, "vCPU_hours": 4.3, "longest_run": "Our DFT code, HSE06 relaxation in a fixed cell for the elastic constants (8 atoms, 32 k-points, 3 steps): 4.4 min on 16 vCPUs (Intel Xeon)"}, {"method": "HSEsol, from the polycrystal's moduli", "program": "our DFT code", "structure_from": "HSEsol", "calculation": "small strains in a hybrid", "notes": ["Our DFT code strained the relaxed crystal in HSEsol. Its stresses are corrected for a coarse k-mesh by runs of r²SCAN."], "values": {"Debye temperature": 195}, "vCPU_hours": 5.2, "longest_run": "Our DFT code, HSEsol relaxation in a fixed cell for the elastic constants (8 atoms, 32 k-points, 4 steps): 6.5 min on 16 vCPUs (AMD EPYC)"}, {"method": "PBE0, from the polycrystal's moduli", "program": "our DFT code", "structure_from": "PBE0", "calculation": "small strains in a hybrid", "notes": ["Our DFT code strained the relaxed crystal in PBE0. Its stresses are corrected for a coarse k-mesh by runs of r²SCAN."], "values": {"Debye temperature": 190}, "vCPU_hours": 4.7, "longest_run": "Our DFT code, PBE0 relaxation in a fixed cell for the elastic constants (8 atoms, 32 k-points, 3 steps): 4.8 min on 16 vCPUs (AMD EPYC)"}, {"method": "r²SCAN0, from the polycrystal's moduli", "program": "our DFT code", "structure_from": "r²SCAN0", "calculation": "small strains in a hybrid", "notes": ["Our DFT code strained the relaxed crystal in r²SCAN0. Its stresses are corrected for a coarse k-mesh by runs of r²SCAN."], "values": {"Debye temperature": 192}, "vCPU_hours": 4.7, "longest_run": "Our DFT code, r²SCAN0 relaxation in a fixed cell for the elastic constants (8 atoms, 32 k-points, 4 steps): 3.8 min on 16 vCPUs (Intel Xeon)"}, {"method": "r²SCANh, from the polycrystal's moduli", "program": "our DFT code", "structure_from": "r²SCANh", "calculation": "small strains in a hybrid", "notes": ["Our DFT code strained the relaxed crystal in r²SCANh. Its stresses are corrected for a coarse k-mesh by runs of r²SCAN."], "values": {"Debye temperature": 189}, "vCPU_hours": 4.2, "longest_run": "Our DFT code, r²SCANh relaxation in a fixed cell for the elastic constants (8 atoms, 32 k-points, 3 steps): 4.2 min on 16 vCPUs (AMD EPYC)"}]}, "without_a_value": []}